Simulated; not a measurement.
{"formula": "V2Ru3Ir", "space_group": "P2/m", "property": "optical response and colour of a metal", "method": {"name": "r²SCAN", "program": "dft", "known_error": "In our tests on 21 metals, its reflectance near 633 nm missed the measured one by 4 percentage points in the median, but by 19 to 28 in copper, TiN and AuAl₂, and in an earlier test by 38 in VN."}, "notes": ["The spectrum is that of independent particles, without local fields or spin–orbit coupling. The free electrons' damping isn't calculated, but taken as 0.1 eV. The transitions between bands are smeared by 0.1 eV, and their lifetimes, which would smooth peaks and dips, are left out.", "A reflectance is a flat surface's at normal incidence, and the colour is that of its mirror reflection in daylight. They and ε are means over polarisations. The film is free-standing and has that mean ε, and the sunlight is AM1.5G. The sphere is far smaller than the wavelength, and a value for a range is a mean over photon energy.", "The lowest plasmon is taken as the first energy at which ε₁ rises through zero with an ε₂ under 2, or under 5 if that zero is sharp. The strongest peak of energy loss can lie far higher. Over 8 eV ε₁ often grazes zero, so the plasmon can be many eV wide, and another zero could have counted. Its energy hasn't been tested against measurement."], "structure": {"cell": {"a": 4.524, "b": 2.807, "c": 6.47, "beta": 99.1}, "sites": [["V", "2m", 0.2257, 0, 0.321], ["Ru", "1b", 0, 0.5, 0], ["Ru", "2n", 0.2665, 0.5, 0.6476], ["Ir", "1d", 0.5, 0, 0]], "relaxed_in": "r²SCAN", "starting_structure": "a calculated one from the Alexandria database"}, "values": {"unscreened_plasma_energy_of_free_electrons_eV": 5.26, "least_unscreened_plasma_energy_over_polarisations_eV": 3.77, "polarisation_of_plasmon_and_onset": "in the direction in which the crystal conducts best", "lowest_plasmon_eV": 10.82, "interband_onset_eV": null, "reflectance_percent": {"450 nm": 67, "550 nm": 69, "633 nm": 66, "650 nm": 66}, "permittivity_at_633_nm": {"ε1": 4.8, "ε2": 51}, "interband_ε2": {"0.5 eV": 84, "0.75 eV": 65, "1 eV": 55, "1.25 eV": 58, "1.5 eV": 50, "2 eV": 51, "3 eV": 33, "5 eV": 9.7}, "colour_CIELAB": {"L*": 86, "a*": -2, "b*": 0, "C*": 2}, "sunlight_absorbed_by_an_opaque_piece_percent": 32, "daylight_through_a_10_nm_film_percent": 7, "width_of_hyperbolic_range_eV": 0.0, "absorption_of_a_small_sphere_in_water_um2_per_um3": {"400 to 700 nm": 6.3, "700 to 1350 nm": 2.5}, "mean_interband_ε2_from_800_to_2500_nm": 61}, "ground_state": {"method": "r²SCAN", "program": "dft", "energy_above_hull_meV_per_atom": 85, "magnetic_order": "none"}, "notes_on_the_results": {"notes": ["The free electrons' plasma energy is 5.26 eV (6.6 along b, 5.1 at 5° from a and 3.8 nearly perpendicular to the ab plane). The plasmon is given for light polarised in the direction in which the crystal conducts best. With the transitions between bands, the lowest plasmon lies at 10.82 eV, where that polarisation's ε₁ rises through zero and ε₂, with the free electrons' part, is 1.6.", "For light polarised in the direction in which the crystal conducts best, the ε₂ of the transitions between bands is already over 1 at 0.3 eV, the lowest energy that is looked at, so no onset is given. A clear window, in which it stays under 1 just above the plasmon, is looked for only where the plasmon lies under 5 eV.", "At 633 nm, by axis, ε is −2.4 + 46i along b, 5.6 + 53i at 46° from a and 11 + 54i at 36° from c. Depending on the polarisation, the reflectance runs from 64 to 68%, a contrast of 3 points by the unrounded values.", "The absorption of a small sphere of it in water has no strong, clear peak between 0.5 and 5 eV, but rises to 35 μm² per μm³ by 5 eV. The sphere's plasmon needs ε₁ near −3.5 and a small ε₂.", "From 0.49 eV to 2.23 eV, ε₁ is negative for one polarisation and positive for another. But to count as hyperbolic it has to be larger in size than ε₂ in both, and no such range is 0.05 eV wide. Within that stretch it comes nearest at 0.91 eV, where ε is −22 + 67i along b and 20 + 60i nearly perpendicular to the ab plane."]}, "run_times": {"this_property": ["r²SCAN single point with independent-particle optics (6 atoms, 700 k-points, 350-point k-mesh for the optics, 105 bands, k·p interpolation between the k-points): 2.5 min on 4 vCPUs (Intel Xeon)."]}}